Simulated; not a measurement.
{"formula": "Sc6IrP2", "space_group": "P-62m", "property": "Bader charges", "method": {"name": "r²SCAN, with Bader's analysis of the density", "program": "our DFT code", "known_error": "In our tests on over 100 crystals, our DFT code's and VASP's mean charges of an element differed by 0.01 e in the median, and by about 0.3 e at most, in perchlorates, where our DFT code's match a calculation with all the electrons."}, "notes": ["A Bader charge is not an oxidation state: in a salt it's usually smaller, and in an alloy it also counts how the atoms share the space.", "Our own script averages the atoms' charges, and gives any maximum of the density on a bond between two like atoms of a non-metal or metalloid to those atoms.", "Electrons between the atoms, as in an electride, count as an atom's unless the density has a maximum there.", "The values leave out spin–orbit coupling.", "The remaining notes are on the crystal's structure and ground state.", "r²SCAN can give a metal moments that are too large, or that the real one lacks, and can choose the wrong order."], "values": {"mean_charges_e": {"Sc": 1.37, "Ir": -3.71, "P": -2.26}, "mean_basin_volumes_Å3": {"Sc": 12.6, "Ir": 38.1, "P": 30.2}}, "structure": {"cell": {"a": 7.227, "c": 3.856}, "sites": [["Sc", "3f", 0.4101, 0, 0], ["Sc", "3g", 0.7458, 0, 0.5], ["Ir", "1a", 0, 0, 0], ["P", "2d", "1/3", "2/3", 0.5]], "relaxed_in": "r²SCAN", "starting_structure": "a calculated one from the Alexandria database"}, "ground_state": {"method": "r²SCAN", "program": "our DFT code", "energy_above_hull_meV_per_atom": 72, "magnetic_order": "ferromagnetic"}, "run_times": {"this_property": ["Our DFT code, r²SCAN single point with Bader charges (9 atoms, 624 k-points, spin-polarised): 2.2 min on 4 vCPUs (AMD EPYC)."]}}